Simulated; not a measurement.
{"formula": "Ba2AlZrS5", "space_group": "Cmc2_1", "property": "orbital make-up of the electronic states", "method": {"name": "r²SCAN+rVV10, with Löwdin's projections of the states", "program": "our DFT code", "known_error": "In our tests on 61 crystals, our DFT code and VASP agreed within 0.05 eV on a centre and 1 point on a share nine times in ten, but another choice of orbitals often changes a share by 10 to 60% of itself, and typically moves a centre by 0.1 eV, or by 0.3 for an early metal's d and 0.7 for a metal's p."}, "notes": ["Our DFT code projects the states on free atoms' orbitals, made orthogonal by Löwdin's method, and our own script averages over energy, so counts and shares are approximate.", "A shell's centre is the mean energy of the middle 80% of its filled states, over all its element's atoms, and its marks are the means around their 10% and 90% points. Its count includes its share of the bonds, so a formally empty shell has one too.", "Energies are from the Fermi level, and states are counted down to −17 eV. A shell may have gaps between its marks, so its centre is a mean and needn't be a level. Weight in a distant band can pull a mark far out, and the centre too.", "Densities of states are of both spins, and are converged to about 5%, except beside narrow peaks and in dips. Those at the Fermi level are averaged over about 0.1 eV, so beside a steep edge they take in its tail.", "The rest of the states lies in shells that aren't named, such as most elements' outer s, or in no orbital, as between the atoms. Most metals' empty p shells aren't projected on, so their neighbours' counts and shares take in part of that weight.", "The empty d shell of Ba is projected on for the shares, and not for the counts.", "The d shell of Ba is wide enough to take in part of the neighbours' states, so its weight at the Fermi level can be too high.", "These states are calculated without spin–orbit coupling, which would split Ba 5p."], "caution": "The crystal's structure or ground state is in some doubt; see the notes after the results.", "structure": {"cell": {"a": 3.906, "b": 17.693, "c": 12.892}, "sites": [["Ba", "4a", 0, 0.1209, 0], ["Ba", "4a", 0, 0.1353, 0.3692], ["Al", "4a", 0, 0.4411, 0.2559], ["Zr", "4a", 0, 0.2063, 0.6621], ["S", "4a", 0, 0.0475, 0.659], ["S", "4a", 0, 0.2965, 0.0304], ["S", "4a", 0, 0.3158, 0.3051], ["S", "4a", 0, 0.3457, 0.6813], ["S", "4a", 0, 0.5007, 0.4048]], "relaxed_in": "r²SCAN+rVV10", "starting_structure": "a calculated one from the Alexandria database"}, "values": {"filled_shells": {"Ba 5p": {"electrons_per_atom": 6.0, "centre_eV": -14.23, "lower_mark_eV": -15.3, "upper_mark_eV": -13.0}, "Al 3p": {"electrons_per_atom": 1.7, "centre_eV": null, "lower_mark_eV": null, "upper_mark_eV": -4.8}, "Zr 4d": {"electrons_per_atom": 2.8, "centre_eV": null, "lower_mark_eV": null, "upper_mark_eV": -0.2}, "S 3p": {"electrons_per_atom": 5.0, "centre_eV": -4.49, "lower_mark_eV": -6.4, "upper_mark_eV": -3.3}}, "states_at_the_fermi_level_per_eV_per_atom": 0.25, "mean_states_per_eV_per_atom_in_ranges_from_the_fermi_level": {"−1.5 to 0 eV": 0.074, "−0.3 to 0 eV": 0.22, "0 to 0.3 eV": 0.29, "0 to 1.5 eV": 0.46}, "shares_at_the_fermi_level_percent": {"Zr 4d": 70, "S 3p": 12, "Ba 5d": 10, "Al 3p": 1, "the rest": 7}, "states_at_the_fermi_level_per_eV_per_atom_of_its_element": {"Ba 5d": 0.12, "Al 3p": 0.012, "Zr 4d": 1.58, "S 3p": 0.052}}, "ground_state": {"method": "r²SCAN+rVV10", "program": "our DFT code", "energy_above_hull_meV_per_atom": 73, "magnetic_order": "ferromagnetic", "kind_of_order_is_decided_in_this_method": false}, "notes_on_the_results": {"notes": ["Part of Al 3p lies far down, among the s bands, which pull its lower mark down to −15.2 eV, and can pull its centre too, which comes out at −9.07 eV, so neither is given as a value.", "Part of Zr 4d lies far down, among the s bands, which pull its lower mark down to −10.6 eV, and can pull its centre too, which comes out at −4.12 eV, so neither is given as a value.", "Within 1.5 eV of the Fermi level the density of states, per eV and atom and averaged over about 0.1 eV, is highest (0.74) at +0.65 eV. It stays above half of that from +0.23 to +1.13 eV. Unaveraged, it is under 0.002, as in a gap or a very light band, from about −2.87 to −1.02 eV.", "The remaining notes are on the crystal's structure and ground state.", "The magnetic order is undecided, since the lowest states are too close to rank with confidence. DFT often gives a metal weak moments that the real one lacks, so this one's may not be real."]}, "run_times": {"this_property": ["Our DFT code, r²SCAN+rVV10 single point with density of states, 4 runs (18 atoms, 1,445-point k-mesh for the density of states, spin-polarised): from 5.0 min (243 k-points) to 10 min (980 k-points) on 16 vCPUs (AMD EPYC), summing to 29 min.", "Of these, the runs added for the analysis of the shells (methods run: r²SCAN+rVV10) used 3.6 vCPU-hours.", "Of these, the runs added for the analysis of the Fermi level (methods run: r²SCAN+rVV10) used 4.3 vCPU-hours.", "A calculation may also rest on runs that weren't added for it."]}}